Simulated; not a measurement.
{"formula": "BaSe2", "space_group": "C2/c", "property": "Bader charges", "method": {"name": "r²SCAN+rVV10, with Bader's analysis of the density", "program": "our DFT code", "known_error": "In our tests on over 100 crystals, our DFT code's and VASP's mean charges of an element differed by 0.01 e in the median, and by about 0.3 e at most, in perchlorates, where our DFT code's match a calculation with all the electrons."}, "notes": ["A Bader charge is not an oxidation state: in a salt it's usually smaller, and in an alloy it also counts how the atoms share the space.", "Our own script averages the atoms' charges, and gives any maximum of the density on a bond between two like atoms of a non-metal or metalloid to those atoms."], "caution": "The crystal's structure or ground state is in some doubt; see the notes after the results.", "structure": {"cell": {"a": 9.774, "b": 4.917, "c": 9.314, "beta": 117.89}, "sites": [["Ba", "4e", 0, 0.128, 0.25], ["Se", "8f", 0.1567, 0.3711, 0.0271]], "relaxed_in": "r²SCAN+rVV10", "starting_structure": "a measured one from the Crystallography Open Database"}, "values": {"mean_charges_e": {"Ba": 1.46, "Se": -0.73}, "mean_basin_volumes_Å3": {"Ba": 27.8, "Se": 35.6}}, "ground_state": {"method": "r²SCAN+rVV10", "program": "our DFT code", "energy_above_hull_meV_per_atom": 11, "magnetic_order": "none"}, "notes_on_the_results": {"notes": ["The remaining notes are on the crystal's structure and ground state.", "Only estimates put some other structures of this formula higher, so one may still be lower. They rest partly on a stored DFT result in our DFT code's r²SCAN, shifted by a fit to the scale of our DFT code's r²SCAN+rVV10, and partly on a structure that a learned potential relaxed, and DFT didn't.", "At its size, the gap in r²SCAN+rVV10 is typically 20 to 40% too narrow, by our tests, and can be under half the real one."]}, "run_times": {"this_property": ["Our DFT code, r²SCAN+rVV10 single point with Bader charges (6 atoms, 240 k-points): 11 s on 4 vCPUs (AMD EPYC)."]}}